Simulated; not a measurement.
{"formula": "Nb2Co2GaSb", "space_group": "I-42d", "property": "elastic stiffness", "method": {"name": "r²SCAN, from the stresses under strains of about 1% with the atoms relaxed, at 0 K", "program": "dft", "known_error": "In our tests of r²SCAN on semiconductors and insulators without moments, the bulk modulus was typically 6% from the measured one (167 crystals), and the shear modulus 4%, mostly too high (57)."}, "notes": ["The constants are the independent ones, in Voigt's notation, with x along a and y in the plane of a and b.", "The first three moduli are a polycrystal's, as Hill's means of Reuss's and Voigt's bounds, and they give the sound speeds and the Debye temperature. The hydrostatic bulk modulus is a single crystal's, in the limit of zero pressure. The minimum conductivity is Cahill's estimate of what vibrations alone would carry in the same solid fully disordered, at high temperature, and isn't the crystal's.", "An elastically stable crystal can still have unstable vibrations.", "The values leave out spin–orbit coupling.", "The remaining notes are on the crystal's structure and ground state.", "r²SCAN puts the magnetic metals Cr, Fe and Co too low in energy beside many of their compounds, so one that has been made can seem unstable, most of all where that element is among its competing phases.", "In an intermetallic compound, boride, carbide or silicide of a transition metal, the gap in r²SCAN can be too wide as well as too narrow."], "caution": "The crystal's structure or ground state is in some doubt; see the notes after the results.", "structure": {"cell": {"a": 5.817, "c": 11.602}, "sites": [["Nb", "8c", 0, 0, 0.2428], ["Co", "8d", 0.2483, 0.25, 0.125], ["Ga", "4a", 0, 0, 0], ["Sb", "4b", 0, 0, 0.5]], "relaxed_in": "r²SCAN", "starting_structure": "a calculated one from the Open Quantum Materials Database"}, "values": {"bulk_modulus_GPa": 177, "shear_modulus_GPa": 94.7, "young_modulus_GPa": 241, "poisson_ratio": 0.27, "elastically_stable": true, "elastic_constants_GPa": {"C11": 323, "C12": 105, "C13": 105, "C33": 318, "C44": 86.1, "C66": 87.7}, "density_g_per_cm3": 8.38, "hydrostatic_bulk_modulus_GPa": 177, "bulk_modulus_bounds_GPa": [177, 177], "shear_modulus_bounds_GPa": [94.1, 95.3], "universal_anisotropy_index": 0.06, "bulk_over_shear_modulus": 1.87, "young_moduli_along_x_y_z_GPa": [271, 271, 267], "linear_compressibilities_along_x_y_z_per_TPa": [1.87, 1.87, 1.92], "longitudinal_sound_speed_km_per_s": 6.02, "transverse_sound_speed_km_per_s": 3.36, "mean_sound_speed_km_per_s": 3.74, "debye_temperature_K": 439, "minimum_lattice_thermal_conductivity_W_per_m_K": 1.1}, "ground_state": {"method": "r²SCAN", "program": "dft", "energy_above_hull_meV_per_atom": 15, "magnetic_order": "none"}, "notes_on_the_results": {"notes": ["The remaining notes are on the crystal's structure and ground state.", "The crystal lies 15 meV per atom above another structure of this formula, one from our own calculations in space group R3m."]}, "run_times": {"this_property": ["r²SCAN relaxation in a fixed cell for the elastic constants, 4 runs (12 atoms, 245 k-points, 4 steps): 24 to 47 s each on 16 vCPUs (AMD EPYC), summing to 2.3 min."]}}